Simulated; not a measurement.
{"formula": "FrAuGa", "space_group": "Cmce", "property": "optical response and colour of a metal", "method": {"name": "r²SCAN", "program": "dft", "known_error": "In our tests on 21 metals, its reflectance near 633 nm missed the measured one by 4 percentage points in the median, but by 19 to 28 in copper, TiN and AuAl₂, and in an earlier test by 38 in VN."}, "notes": ["The spectrum is that of independent particles, without local fields or spin–orbit coupling. The free electrons' damping isn't calculated, but taken as 0.1 eV. The transitions between bands are smeared by 0.1 eV, and their lifetimes, which would smooth peaks and dips, are left out.", "A reflectance is a flat surface's at normal incidence, and the colour is that of its mirror reflection in daylight. They and ε are means over polarisations. The film is free-standing and has that mean ε, and the sunlight is AM1.5G. The sphere is far smaller than the wavelength, and a value for a range is a mean over photon energy. The dip is the lowest clear local minimum from 390 to 750 nm, and its place is only rough.", "r²SCAN puts the filled d bands of Au too high, so any transitions from them begin too low, in a true metal by some tenths of an eV.", "The remaining notes are on the crystal's structure and ground state.", "Nearly all the compounds of Fr from which the hull is built are copies of like elements' compounds, so a missing competing phase is likelier than usual."], "caution": "Some of these results are doubtful; see the notes after them.", "values": {"unscreened_plasma_energy_of_free_electrons_eV": null, "polarisation_of_plasmon_and_onset": "none, as they are those of the mean ε", "lowest_plasmon_eV": null, "interband_onset_eV": null, "reflectance_percent": {"450 nm": 41, "550 nm": 46, "633 nm": 41, "650 nm": 40}, "permittivity_at_633_nm": {"ε1": -1.1, "ε2": 12}, "dip_in_reflectance": {"wavelength_nm": 690, "reflectance_percent": 37}, "interband_ε2": {"0.5 eV": 19, "0.75 eV": 37, "1 eV": 22, "1.25 eV": 32, "1.5 eV": 14, "2 eV": 12, "3 eV": 4.5, "5 eV": 3.9}, "plasmonic_quality_−ε1/ε2_at_633_nm": 0.09, "colour_CIELAB": {"L*": 73, "a*": -4, "b*": 4, "C*": 5}, "sunlight_absorbed_by_an_opaque_piece_percent": 54, "daylight_through_a_10_nm_film_percent": 46, "width_of_hyperbolic_range_eV": 0.0, "absorption_of_a_small_sphere_in_water_um2_per_um3": {"400 to 700 nm": 26, "700 to 1350 nm": 8.2}, "mean_interband_ε2_from_800_to_2500_nm": 26}, "structure": {"cell": {"a": 12.272, "b": 8.457, "c": 8.446}, "sites": [["Fr", "8d", 0.1806, 0, 0], ["Au", "8f", 0, 0.1887, 0.3118], ["Ga", "8f", 0, 0.1038, 0.6043]], "relaxed_in": "r²SCAN", "starting_structure": "a guess, made by putting other elements into another crystal's structure, with its cell estimated from like compounds, by learned potentials and a fit to DFT's volumes"}, "ground_state": {"method": "r²SCAN", "program": "dft", "energy_above_hull_meV_per_atom": 0, "magnetic_order": "none"}, "notes_on_the_results": {"notes": ["In this method it is a semimetal, whose few free carriers depend on how the Fermi level is smeared. Their plasma energy comes out about 0.9 eV (0.9 along a, 0.8 along b and 0.8 along c), which is too rough to count as a value, and the plasmon gets none either.", "Up to 8 eV, the mean ε₂ of the transitions between bands has local peaks of 37 at 0.8 eV, 33 at 1.2 eV, 5.1 at 3.8 eV and 4.2 at 4.8 eV. It is already over 1 at 0.3 eV, the lowest energy that is looked at, so no onset is given.", "At 633 nm, by axis, ε is 3.9 + 1.5i along a, −3.5 + 18i along b and −3.7 + 17i along c. Depending on the polarisation, it reflects 13% along a, 56% along b and 56% along c, a contrast of 43 points.", "Between 0.5 and 5 eV, a small sphere of it in water absorbs with its most prominent peak at 3.22 eV, where its cross-section for each volume is 58 μm² per μm³ and ε is −1.9 + 3.7i for the polarisation that absorbs most. The sphere's plasmon needs ε₁ near −3.5 and a small ε₂.", "From 1.29 eV to 3.47 eV, ε₁ is negative for one polarisation and positive for another, and that is the widest of several such stretches. But to count as hyperbolic it has to be larger in size than ε₂ in both, and no such range is 0.05 eV wide. Within that stretch it comes nearest at 2.48 eV, where ε is 4.6 + 1.3i along a, −6.0 + 7.0i along b and −6.0 + 7.2i along c.", "The remaining notes are on the crystal's structure and ground state.", "The ground state's bands, in r²SCAN, touch or overlap only slightly, and that functional can close a real gap."]}, "run_times": {"this_property": ["r²SCAN single point with independent-particle optics (12 atoms, 144 k-points, 116 empty bands, k·p interpolation between the k-points): 92 min on 4 vCPUs (Intel Xeon)."]}}